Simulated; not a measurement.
{"what": "The passage of one Zr atom through monolayer 1H-MoSe₂ with one Mo vacancy.", "series": ["Metals through monolayer 1H-MoSe₂ with one Mo vacancy (the metal changes)", "Zr through openings in monolayer 1H-MoSe₂ (the opening changes)", "Zr through sheets with one metal vacancy (the sheet changes)"], "method": "Plane-wave PAW DFT in our DFT code, with a smooth cutoff about 450 eV, Gaussian smearing of 0.01 eV, a dipole correction and a search for lower electronic states at each minimum and top. Structures, and every value that names no other method, are from r²SCAN+rVV10 on Γ alone, at its own lattice constant. The values of HSE06+rVV10, rev-vdW-DF2, RPBE are single points at those structures, and not their own minima or saddles. HSE06's rVV10 has our DFT code's own fitted damping. RPBE has no dispersion. Each value under energies includes the change that r²SCAN+rVV10 gave on a Γ-centred 3×3 k-mesh. The periodic cell is neutral, with one guest, and the sheet free-standing, with no substrate, metal film or field. Energies are static, with no zero-point or thermal terms, and with collinear spin and no spin–orbit coupling.", "search": "The learned potential PET-MAD-S 1.6 proposed the structures: it dropped the atom on up to ten spots of each face (or of one, where they're alike) and put it at 16 random places in the sheet, all within 2.5 Å of the defect's middle, and relaxed 3 ways through, of which 1 had its minima relaxed in DFT. The minima and tops given here were then relaxed in r²SCAN+rVV10, with every atom free and the cell fixed, the tops by a climbing elastic band. The atom was also dropped into the widest channel in r²SCAN+rVV10 itself. The path is the lowest over all those hops, which may be joined through copies by symmetry. Hops that looked far lower than the highest weren't climbed. No path was tried on which the atom stays behind in place of one of the sheet's, so a lower route may exist.", "lab_check": "The barriers are unchecked, as we found no measured one for a metal's passage through a known opening. Against related measurements, mostly on supported sheets or bulk crystals, r²SCAN+rVV10 missed two of our marks. Taking a top under the free atom's energy plus 0.3 eV as passable, it gave 4 of 5 reported outcomes (3 of them inferred with DFT's help), but not the only one that was blocked, Au at bilayer silica. For K on graphene it gave a binding 46% (0.46 eV) stronger, and a height just over 7% lower, than those on graphite, against marks of 25% and 7%. It met our marks on 6 bond lengths in graphene's holes (1.2% off on average; 4 are EXAFS fits of N-doped carbon powders) and on adatoms' sites and magnetism (5 of 6 right, but not Co's site).", "known_errors": "The search can miss a lower path or minimum. A second one, with other random starts and twice the effort, moved 5 of 58 random cases' barriers by over 0.1 eV: one down by 0.4 eV (53%), and four up by 8 to 14%. Another learned potential led DFT to a barrier over 0.1 eV lower in 2 of 27 (by 4 to 5%), and to such a deeper minimum in 1 of 28 (by 7% of its binding). Cells about twice as large moved 10 barriers by 0.05 eV on average (1.5% of their mean, but 45% of the smallest), and their binding energies by up to 7%, though the cases that depend most on the k-mesh weren't among them. In 4 cases VASP, on the same structures, differed by up to 0.02 eV in the barrier (at most 8%) and up to 0.13 eV in the binding energy (29% of that one).", "definitions": "A minimum counts if the guest has pulled none of the sheet's atoms from its place and lies within 3.3 Å of the defect's axis, or else only where no other was found. A landing is the lowest such one that an atom dropped from that side relaxed into, which can lie within the sheet, or at which the proposed paths stopped at over 2.2 Å from the middle on that side, if the way from there has the same top. A barrier is the path's top over that landing, so it leaves out the energy to get away again afterwards. The binding energy is the free atom's and the empty sheet's, less that of the deepest minimum that counts, which needn't lie on the path. A height is over the sheet's middle plane, as that lies about the atom. The solid metal is hcp Zr.", "empty_sheet": {"cell": "Mo26Se54", "unstrained_lattice_constant_A": 3.304, "faces_are_alike": true, "widest_straight_channel_radius_to_the_nuclei_A": 1.9, "cell_moment_muB": {"r²SCAN+rVV10": 4.0, "HSE06+rVV10": 4.0, "rev-vdW-DF2": 4.0, "RPBE": 4.0}, "highest_filled_and_lowest_empty_level_from_the_upper_vacuum_eV": {"r²SCAN+rVV10": [-5.33, -4.96], "HSE06+rVV10": [-5.62, -4.79]}, "about": "This is the lowest form that was found from starts near the plain cut. One whose atoms have hopped to other sites could be lower.", "largest_move_as_the_opening_relaxed_A": 0.11}, "free_atom_moment_muB": {"r²SCAN+rVV10": 4.0, "HSE06+rVV10": 4.0, "rev-vdW-DF2": 2.0, "RPBE": 2.0}, "outcome": "A trap lies on the path, out of which the atom has to climb about 6.5 eV in r²SCAN+rVV10, more than the barrier from above. A negative barrier means that those single points put the top's structure under the landing's, so that they show no barrier at that structure. In r²SCAN+rVV10 the opening holds the atom 10.4 eV more tightly than the perfect sheet does, so getting away costs more than passing.", "energies": {"barrier_from_above_eV": {"r²SCAN+rVV10": 0.07, "HSE06+rVV10": -0.07, "rev-vdW-DF2": 0.14, "RPBE": 0.12}, "binding_energy_eV": {"r²SCAN+rVV10": 12.83, "HSE06+rVV10": 13.71, "rev-vdW-DF2": 12.69, "RPBE": 11.71}, "top_over_the_free_atom_eV": {"r²SCAN+rVV10": -6.38, "HSE06+rVV10": -6.84, "rev-vdW-DF2": -6.45, "RPBE": -5.61}, "top_over_the_deepest_minimum_eV": {"r²SCAN+rVV10": 6.44, "HSE06+rVV10": 6.87, "rev-vdW-DF2": 6.24, "RPBE": 6.1}, "deepest_minimum_over_the_solid_metal_eV": {"r²SCAN+rVV10": -6.87}, "top_over_the_solid_metal_eV": {"r²SCAN+rVV10": -0.43}, "deepest_minimum_over_an_adatom_on_the_perfect_sheet_eV": {"r²SCAN+rVV10": -10.45, "HSE06+rVV10": -11.14, "rev-vdW-DF2": -10.12, "RPBE": -9.82}, "top_over_an_adatom_on_the_perfect_sheet_eV": {"r²SCAN+rVV10": -4.01, "HSE06+rVV10": -4.27, "rev-vdW-DF2": -3.87, "RPBE": -3.72}}, "agreement": {"barrier_from_above": "The 4 functionals span 0.21 eV, and differ in sign.", "binding_energy": "The 4 functionals span 2.00 eV (16% of r²SCAN+rVV10's value), and agree on the sign.", "top_over_the_free_atom": "The 4 functionals span 1.23 eV (19% of r²SCAN+rVV10's value), and agree on the sign."}, "landing_from_above": {"height_A": 2.79, "nearest_neighbours_A": {"Se": [2.44, 2.44, 2.44]}, "guest_hirshfeld_moment_muB": 0.07, "guest_bader_charge_e": 1.68, "largest_move_of_a_sheet_atom_A": 0.43, "cell_moment_muB": {"r²SCAN+rVV10": 2.0, "HSE06+rVV10": 0.0, "rev-vdW-DF2": 2.0, "RPBE": 2.0}, "highest_filled_and_lowest_empty_level_from_the_upper_vacuum_eV": {"r²SCAN+rVV10": [-4.42, -4.12], "HSE06+rVV10": [-4.61, -4.03]}}, "deepest_minimum": {"height_A": -0.0, "nearest_neighbours_A": {"Se": [2.63, 2.63, 2.63, 2.63, 2.66, 2.67], "Mo": [3.32, 3.32, 3.39, 3.39, 3.44, 3.44]}, "guest_hirshfeld_moment_muB": 0.2, "guest_bader_charge_e": 1.81, "largest_move_of_a_sheet_atom_A": 0.24, "cell_moment_muB": {"r²SCAN+rVV10": 2.0, "HSE06+rVV10": 2.0, "rev-vdW-DF2": 2.0, "RPBE": 2.0}, "highest_filled_and_lowest_empty_level_from_the_upper_vacuum_eV": {"r²SCAN+rVV10": [-5.51, -5.23], "HSE06+rVV10": [-5.76, -5.1]}}, "top_of_the_path": {"height_A": 2.38, "nearest_neighbours_A": {"Se": [2.44, 2.44, 2.44]}, "guest_hirshfeld_moment_muB": 0.12, "guest_bader_charge_e": 1.77, "largest_move_of_a_sheet_atom_A": 0.64, "cell_moment_muB": {"r²SCAN+rVV10": 2.0, "HSE06+rVV10": 0.0, "rev-vdW-DF2": 2.0, "RPBE": 2.0}, "highest_filled_and_lowest_empty_level_from_the_upper_vacuum_eV": {"r²SCAN+rVV10": [-4.52, -4.2], "HSE06+rVV10": [-4.77, -4.06]}, "energy_of_bending_the_sheet_alone_eV": 1.11}, "path": {"about": "From above to below, in r²SCAN+rVV10, without the finer mesh. Energies count from the landing from above, and the images' include the smearing's entropy.", "steps": [{"minimum_eV": 0.0, "height_A": 2.79, "nearest_neighbours_A": {"Se": [2.44, 2.44, 2.44]}}, {"hop": "climbed", "top_eV": 0.08, "images_height_A": [2.79, 2.38, 1.41, 0.56, 0.14, -0.0], "images_eV": [0.0, 0.08, -1.72, -5.09, -6.25, -6.42], "images_cell_moment_muB": [2.0, 2.0, 2.0, 2.0, 2.0, 2.0]}, {"minimum_eV": -6.42, "height_A": -0.0, "nearest_neighbours_A": {"Se": [2.63, 2.63, 2.63, 2.63, 2.66, 2.67], "Mo": [3.32, 3.32, 3.39, 3.39, 3.44, 3.44]}}, {"hop": "a copy of another by symmetry", "top_eV": 0.08, "images_height_A": [0.0, -0.14, -0.56, -1.41, -2.38, -2.79], "images_eV": [-6.42, -6.25, -5.09, -1.72, 0.08, 0.0], "images_cell_moment_muB": [2.0, 2.0, 2.0, 2.0, 2.0, 2.0]}, {"minimum_eV": 0.0, "height_A": -2.79, "nearest_neighbours_A": {"Se": [2.44, 2.44, 2.44]}}], "crosses_this_far_from_the_axis_A": 0.0}, "structures": {"about": "Cartesian positions in Å, from r²SCAN+rVV10, of the guest and of 24 of the sheet's atoms about its way.", "cell": [[14.866, 8.583, 0.0], [-14.866, 8.583, 0.0], [0.0, 0.0, 17.0]], "empty": ["Mo 3.31 0.01 0.00", "Se 4.94 -0.96 1.66", "Se 4.94 -0.96 -1.66", "Se -3.25 1.88 1.64", "Se -3.25 1.88 -1.64", "Se 1.57 -0.91 1.59", "Se 1.57 -0.91 -1.59", "Mo -1.61 2.92 0.00", "Se 0.03 1.91 1.59", "Se 0.03 1.91 -1.59", "Se -1.64 4.80 1.67", "Mo 1.69 2.92 0.00", "Se 3.31 1.91 1.66", "Se 3.31 1.91 -1.66", "Mo -1.68 -2.93 0.00", "Se 0.00 -3.82 1.66", "Se 0.00 -3.82 -1.66", "Mo 1.65 -2.88 0.00", "Se 3.30 -3.80 1.66", "Se 3.30 -3.80 -1.66", "Se -4.98 -0.98 1.67", "Mo -3.33 -0.07 0.00", "Se -1.64 -0.98 1.59", "Se -1.64 -0.98 -1.59"], "landing_from_above": ["Zr 0.02 -0.01 2.94", "Mo 3.41 -0.03 0.00", "Se 5.05 -0.98 1.65", "Se 4.98 -0.96 -1.69", "Se -3.38 1.95 1.71", "Se -3.29 1.90 -1.62", "Se 1.89 -1.09 1.81", "Se 1.67 -0.96 -1.49", "Mo -1.73 2.90 0.06", "Se -0.02 2.19 1.91", "Se -0.01 1.80 -1.38", "Se -1.69 4.85 1.67", "Mo 1.65 2.93 0.04", "Se 3.33 1.91 1.64", "Se 3.26 1.89 -1.63", "Mo -1.72 -2.90 0.04", "Se 0.01 -3.84 1.64", "Se -0.01 -3.77 -1.63", "Mo 1.73 -2.94 0.00", "Se 3.38 -3.89 1.65", "Se 3.32 -3.83 -1.69", "Se -5.04 -0.96 1.67", "Mo -3.37 0.05 0.06", "Se -1.91 -1.08 1.91", "Se -1.56 -0.89 -1.38"], "deepest_minimum": ["Zr 0.04 0.02 0.00", "Mo 3.35 0.01 0.00", "Se 4.99 -0.96 1.66", "Se 4.99 -0.96 -1.66", "Se -3.29 1.90 1.64", "Se -3.29 1.90 -1.64", "Se 1.76 -1.02 1.70", "Se 1.76 -1.02 -1.70", "Mo -1.66 2.96 0.00", "Se 0.00 2.03 1.70", "Se -0.01 2.03 -1.70", "Se -1.66 4.83 1.67", "Mo 1.68 2.90 0.00", "Se 3.31 1.91 1.66", "Se 3.31 1.91 -1.66", "Mo -1.74 -2.92 0.00", "Se 0.00 -3.80 1.64", "Se 0.00 -3.80 -1.64", "Mo 1.74 -2.91 0.00", "Se 3.35 -3.85 1.67", "Se 3.35 -3.85 -1.67", "Se -5.01 -0.97 1.68", "Mo -3.40 -0.04 0.00", "Se -1.76 -1.02 1.68", "Se -1.76 -1.02 -1.68"], "top_of_the_path": ["Zr -0.01 0.01 2.58", "Mo 3.42 -0.04 0.00", "Se 5.09 -0.99 1.63", "Se 4.99 -0.96 -1.71", "Se -3.40 1.97 1.76", "Se -3.26 1.88 -1.56", "Se 1.99 -1.15 1.82", "Se 1.70 -0.98 -1.51", "Mo -1.72 2.92 0.14", "Se -0.01 2.38 2.02", "Se 0.00 1.79 -1.29", "Se -1.70 4.91 1.69", "Mo 1.65 2.96 0.08", "Se 3.34 1.91 1.65", "Se 3.23 1.90 -1.62", "Mo -1.73 -2.91 0.08", "Se 0.02 -3.85 1.65", "Se -0.02 -3.75 -1.62", "Mo 1.74 -2.95 0.00", "Se 3.40 -3.91 1.63", "Se 3.33 -3.84 -1.71", "Se -5.10 -0.98 1.69", "Mo -3.39 0.03 0.14", "Se -2.07 -1.18 2.02", "Se -1.55 -0.89 -1.29"]}, "run_times": ["relaxation with r²SCAN+rVV10 in our DFT code (3 atoms): 7 s on 8 vCPUs (AMD EPYC).", "starting structures, relaxed by the learned potential PET-MAD-S 1.6 (80 atoms): 45 s on 4 vCPUs (AMD EPYC).", "r²SCAN+rVV10 relaxations in our DFT code, with searches for lower electronic states, 25 runs (80 to 81 atoms): 198 to 1,278 s each on 16 vCPUs (AMD EPYC, Intel Xeon).", "a search for resting places and paths, by the learned potential PET-MAD-S 1.6 (81 atoms): 306 s on 8 vCPUs (AMD EPYC).", "r²SCAN+rVV10 climbing elastic band in our DFT code, with a search for lower electronic states at its top (81 atoms): 2,460 s on 16 vCPUs (AMD EPYC 9755).", "single points in our DFT code, with searches for lower electronic states, by r²SCAN+rVV10, rev-vdW-DF2, RPBE, 5 runs (1 to 81 atoms): 116 to 2,473 s each on 16 vCPUs (AMD EPYC, AMD EPYC 9755, Intel Xeon).", "HSE06+rVV10 single point in our DFT code, started from r²SCAN+rVV10's, with searches for lower electronic states, 3 runs (81 atoms): 85 to 165 s each on one H100.", "single points in our DFT code, with searches for lower electronic states, by r²SCAN+rVV10 (80 atoms): 533 s on 16 vCPUs (AMD EPYC).", "HSE06+rVV10 single point in our DFT code, started from r²SCAN+rVV10's, with searches for lower electronic states, 2 runs (1 to 80 atoms): 15 to 81 s each on one H200.", "r²SCAN+rVV10 single points of the free atom in our DFT code, from 2 starts of its spin, with searches for lower electronic states (1 atoms): 251 s on 8 vCPUs (Intel Xeon).", "rev-vdW-DF2 single points of the free atom in our DFT code, from 2 starts of its spin, with searches for lower electronic states (1 atoms): 97 s on 8 vCPUs (AMD EPYC).", "RPBE single points of the free atom in our DFT code, from 2 starts of its spin, with searches for lower electronic states (1 atoms): 145 s on 8 vCPUs (Intel Xeon).", "HSE06+rVV10 single points of the free atom in our DFT code, from 2 starts of its spin, with searches for lower electronic states (1 atoms): 185 s on 8 vCPUs (AMD EPYC).", "r²SCAN+rVV10 relaxation of the solid metal in our DFT code (2 atoms): 18 s on 8 vCPUs (Intel Xeon)."]}